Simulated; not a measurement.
{"formula": "Sc4CoNi2Pt", "space_group": "R-3m", "property": "orbital make-up of the electronic states", "method": {"name": "r²SCAN, with Löwdin's projections of the states", "program": "our DFT code", "known_error": "In our tests on 61 crystals, our DFT code and VASP agreed within 0.05 eV on a centre and 1 point on a share nine times in ten, but another choice of orbitals often changes a share by 10 to 60% of itself, and typically moves a centre by 0.1 eV, or by 0.3 for an early metal's d and 0.7 for a metal's p."}, "notes": ["Our DFT code projects the states on free atoms' orbitals, made orthogonal by Löwdin's method, and our own script averages over energy, so counts and shares are approximate.", "A shell's centre is the mean energy of the middle 80% of its filled states, over all its element's atoms, and its marks are the means around their 10% and 90% points. Its count includes its share of the bonds, so a formally empty shell has one too.", "Energies are from the Fermi level, and states are counted down to −12 eV, or −17 for Sc 3d. A shell may have gaps between its marks, so its centre is a mean and needn't be a level. Weight in a distant band can pull a mark far out, and the centre too.", "Densities of states are of both spins, and are converged to about 5%, except beside narrow peaks and in dips. Those at the Fermi level are averaged over about 0.1 eV, so beside a steep edge they take in its tail.", "The rest of the states lies in shells that aren't named, such as most elements' outer s, or in no orbital, as between the atoms. Most metals' empty p shells aren't projected on, so their neighbours' counts and shares take in part of that weight.", "The d shell of Sc is wide enough to take in part of the neighbours' states, so its weight in the filled states and at the Fermi level can be too high.", "These states are calculated without spin–orbit coupling, which would split Pt 5d.", "The remaining notes are on the crystal's structure and ground state.", "r²SCAN puts the magnetic metals Cr, Fe and Co too low in energy beside many of their compounds, so one that has been made can seem unstable, most of all where that element is among its competing phases.", "r²SCAN can give a metal moments that are too large, or that the real one lacks, and can choose the wrong order."], "values": {"filled_shells": {"Sc 3d": {"electrons_per_atom": 1.9, "centre_eV": -2.32, "lower_mark_eV": -4.5, "upper_mark_eV": -0.6}, "Co 3d": {"electrons_per_atom": 7.9, "centre_eV": -2.14, "lower_mark_eV": -3.3, "upper_mark_eV": -1.2}, "Ni 3d": {"electrons_per_atom": 8.8, "centre_eV": -2.26, "lower_mark_eV": -3.1, "upper_mark_eV": -1.5}, "Pt 5d": {"electrons_per_atom": 9.0, "centre_eV": -4.18, "lower_mark_eV": -4.8, "upper_mark_eV": -2.8}}, "states_at_the_fermi_level_per_eV_per_atom": 0.46, "mean_states_per_eV_per_atom_in_ranges_from_the_fermi_level": {"−1.5 to 0 eV": 0.71, "−0.3 to 0 eV": 0.31, "0 to 0.3 eV": 0.64, "0 to 1.5 eV": 0.88}, "shares_at_the_fermi_level_percent": {"Sc 3d": 39, "Ni 3d": 24, "Co 3d": 5, "Pt 5d": 5, "the rest": 28}, "states_at_the_fermi_level_per_eV_per_atom_of_its_element": {"Sc 3d": 0.36, "Co 3d": 0.18, "Ni 3d": 0.44, "Pt 5d": 0.17}}, "structure": {"cell": {"a": 4.509, "c": 22.136}, "sites": [["Sc", "6c", 0, 0, 0.1225], ["Sc", "6c", 0, 0, 0.3727], ["Co", "3a", 0, 0, 0], ["Ni", "6c", 0, 0, 0.2508], ["Pt", "3b", 0, 0, 0.5]], "relaxed_in": "r²SCAN", "starting_structure": "a calculated one from the Alexandria database"}, "ground_state": {"method": "r²SCAN", "program": "our DFT code", "energy_above_hull_meV_per_atom": 10, "magnetic_order": "antiferromagnetic"}, "notes_on_the_results": {"notes": ["Within 1.5 eV of the Fermi level the density of states, per eV and atom and averaged over about 0.1 eV, is highest (1.80) at −1.40 eV. It stays above half of that from −1.58 to −1.27 eV, which reaches beyond those 1.5 eV. Within 1.5 eV of the Fermi level it is lowest (0.28) at −0.15 eV."]}, "run_times": {"this_property": ["Our DFT code, r²SCAN single point with density of states (16 atoms, 9×9×9 k-mesh, 17×17×17 k-mesh for the density of states, spin-polarised): 5.9 min on 16 vCPUs (AMD EPYC)."]}}